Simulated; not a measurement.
{"formula": "Zr7Co2Pd2", "space_group": "Imm2", "property": "magnetic ground state among collinear orders", "method": {"name": "r²SCAN", "program": "dft", "known_error": "On metals of V to Ni other than oxides and halides in our tests, it told rightly whether a magnet has a net moment or is an antiferromagnet in 82 of 96, made strong magnets' net moments 14% too large on average, and gave moments to 13 of 22 that have no magnetic order. Its competing phases and elements may have used any of our builds. Put on one zero, their energies agreed within 0.13 meV per atom in nine of ten, but about one magnetic run in fifty ended in another state."}, "notes": ["r²SCAN puts the magnetic metals Cr, Fe and Co too low in energy beside many of their compounds, so one that has been made can seem unstable, most of all where that element is among its competing phases."], "values": {"magnetic_order": "none", "kind_of_order_is_decided_in_this_method": true, "net_moment_μB_per_formula_unit": 0.0}, "structure": {"cell": {"a": 3.341, "b": 14.22, "c": 9.043}, "sites": [["Zr", "2a", 0, 0, 0], ["Zr", "4d", 0, 0.1318, 0.3938], ["Zr", "4d", 0, 0.3112, 0.6108], ["Zr", "4d", 0, 0.3717, 0.2558], ["Co", "4d", 0, 0.2286, 0.9125], ["Pd", "2a", 0, 0, 0.6188], ["Pd", "2b", 0, 0.5, 0.7583]], "relaxed_in": "r²SCAN", "starting_structure": "a calculated one from the Alexandria database"}, "ground_state": {"method": "r²SCAN", "program": "dft", "energy_above_hull_meV_per_atom": 89}, "notes_on_the_results": {"notes": ["No lower state came from starting with parallel or opposed spins."]}}